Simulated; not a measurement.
{"material": "amorphous Pr₀.₈Al₀.₂O₁.₅ on 4H-SiC", "family": "amorphous insulators on GaN and silicon carbide", "design": {"channel": "4H-SiC", "host": "Pr", "guest": "Al", "share": 0.2, "nitrogen": 0}, "what": "one cell of amorphous Pr₀.₈Al₀.₂O₁.₅", "formula": "Al8Pr32O60", "method": "Quenched from the melt with the learned potential PET-MAD, which also gave the vibrations, and relaxed with its cell in r²SCAN (our DFT code). The gap with vibrations is from one snapshot, so its difference from the gap at rest is noisy. A gap is at Γ. It passes over one filled level for every 20 anions, and up to as many empty ones that are spread over fewer than ten atoms. The optical permittivity is from r²SCAN in VASP.", "check_against_measurements": {"summary": "Barriers for holes were compared with 18 photoemission values from three groups, mostly of simple oxides on GaN. A change of insulator within one group's values was 0.63 eV off, against 1.03 eV for predicting no change, but among the metal oxides alone it was hardly better than predicting no change. Barriers for electrons failed the same check (1.6 eV off, no better than no change), and oxynitrides, the interface's own dipole and the other properties are unchecked.", "properties": {"barrier for holes": {"bar": "missed, with an error in a change of 0.63 eV, where 0.5 was allowed and predicting no change gives 1.03", "least_change_taken_as_resolved": "0.65 eV"}}, "failed": {"barrier for electrons": "an error in a change of 1.63 eV, against a bar of 0.50 and 1.60 for predicting no change"}}, "known_limit": "Against 12 measured cases on GaN and SiC, ten of this method's conduction edges were within about 0.8 eV, as often high as low. MgO's was about 3 eV too low, and that of an oxide of Al and Ti 1.5 eV too high. So a change in the barrier for electrons between insulators was no better than predicting none. Where our DFT code holds a lanthanide's 4f shell in the core, it uses pslibrary's PAW files with an added f projector. That projector was set by agreement with VASP, so a repeat in VASP isn't wholly independent.", "caveats": ["The learned potential treated Pr as La. DFT has Pr with its 4f shell in the core, so the edges leave out any 4f levels.", "By our own rule, a cell is partly crystallised if its cations' strongest Bragg peak is over half a perfect crystal's. Glassy ones have 0.15 to 0.4 of it, and some lie between.", "The hybrid's gaps of these glasses can miss those of real films by about 2 eV either way. Silica's is 9.9 eV against a measured 8.9 (Afanas'ev and Stesmans, 2000), and MgO's barriers on GaN are 2.3 eV for holes and 0.1 for electrons, against a measured 1.2 and 2.8 (Supardan and colleagues, 2019)."], "quench_ps": 13.8, "partly_crystallised": false, "density_g_cm3": 5.818, "optical_permittivity_zz": 3.88, "gap_ev": {"r2scan": 3.869, "hse06": 4.818, "dielectric_dependent_pbe0": 5.62, "dielectric_dependent_pbe0_with_vibrations": 5.417}, "cations": {"Al": {"anions_around": 4.0, "median_bond_angstrom": 1.764}, "Pr": {"anions_around": 6.469, "median_bond_angstrom": 2.453}}, "largest_force_left_ev_angstrom": 0.037, "structure_from_learned_potential": {"lattice_angstrom": [[11.868, 0.0, 0.0], [0.0, 11.868, 0.0], [0.0, 0.0, 11.868]], "sites_fractional": [["O", 0.7914, 0.4479, 0.662], ["Pr", 0.1897, 0.4557, 0.8976], ["Pr", 0.6044, 0.1, 0.8128], ["Pr", 0.9205, 0.3142, 0.7662], ["O", 0.4121, 0.4607, 0.9193], ["O", 0.8037, 0.1443, 0.7569], ["O", 0.9057, 0.0296, 0.0623], ["Pr", 0.4434, 0.0665, 0.5447], ["Al", 0.7799, 0.0895, 0.6183], ["Pr", 0.3966, 0.5676, 0.6216], ["O", 0.0302, 0.6877, 0.5342], ["O", 0.2642, 0.2892, 0.0208], ["Pr", 0.3796, 0.8257, 0.7862], ["Pr", 0.8994, 0.9639, 0.8313], ["O", 0.5938, 0.2069, 0.1942], ["O", 0.2638, 0.7286, 0.6455], ["O", 0.5409, 0.5455, 0.4927], ["O", 0.5059, 0.96, 0.7084], ["Pr", 0.698, 0.5968, 0.7353], ["O", 0.1114, 0.3298, 0.2038], ["Pr", 0.7107, 0.0672, 0.1077], ["Al", 0.3559, 0.2829, 0.6887], ["O", 0.7867, 0.3609, 0.4307], ["O", 0.1201, 0.719, 0.2725], ["O", 0.2806, 0.9832, 0.8646], ["Pr", 0.0992, 0.0694, 0.6016], ["O", 0.2787, 0.4096, 0.7096], ["Pr", 0.2297, 0.0731, 0.3186], ["O", 0.5464, 0.6771, 0.2121], ["Pr", 0.8962, 0.5987, 0.9697], ["O", 0.1444, 0.0573, 0.1288], ["O", 0.298, 0.4854, 0.1687], ["Pr", 0.4384, 0.5217, 0.3306], ["O", 0.8227, 0.7327, 0.8392], ["O", 0.7181, 0.9721, 0.9163], ["O", 0.541, 0.1045, 0.9923], ["O", 0.2686, 0.9802, 0.5081], ["Pr", 0.6668, 0.7982, 0.98], ["O", 0.4264, 0.2741, 0.5621], ["O", 0.8088, 0.4312, 0.0472], ["O", 0.4401, 0.2554, 0.8077], ["Pr", 0.2685, 0.9264, 0.0419], ["Pr", 0.1981, 0.7954, 0.4692], ["O", 0.2241, 0.662, 0.8788], ["Pr", 0.6296, 0.8291, 0.6004], ["O", 0.442, 0.0895, 0.3476], ["Al", 0.1615, 0.6927, 0.0096], ["O", 0.4644, 0.7936, 0.9622], ["O", 0.6458, 0.1453, 0.5873], ["Al", 0.5054, 0.3905, 0.8307], ["O", 0.0705, 0.936, 0.3859], ["O", 0.0159, 0.5288, 0.8073], ["Pr", 0.0048, 0.2035, 0.087], ["O", 0.2942, 0.8952, 0.2384], ["O", 0.8618, 0.5514, 0.2926], ["O", 0.2807, 0.719, 0.096], ["O", 0.356, 0.2614, 0.2313], ["O", 0.0263, 0.8879, 0.673], ["O", 0.7779, 0.944, 0.6532], ["Pr", 0.4919, 0.8675, 0.2827], ["O", 0.8564, 0.2214, 0.22], ["O", 0.5444, 0.457, 0.7094], ["O", 0.0943, 0.8236, 0.0138], ["O", 0.5259, 0.7055, 0.7132], ["O", 0.8489, 0.8511, 0.3183], ["Pr", 0.4465, 0.6065, 0.0451], ["Pr", 0.4684, 0.2701, 0.0434], ["Pr", 0.7447, 0.7052, 0.261], ["Pr", 0.9107, 0.8607, 0.5036], ["O", 0.6461, 0.8961, 0.1592], ["Al", 0.2525, 0.3442, 0.1608], ["Pr", 0.6187, 0.3525, 0.5454], ["O", 0.8366, 0.7382, 0.0962], ["Al", 0.6712, 0.4503, 0.9999], ["O", 0.5457, 0.3415, 0.3607], ["Pr", 0.0626, 0.526, 0.2509], ["O", 0.5756, 0.4424, 0.1144], ["O", 0.2525, 0.1781, 0.6778], ["Al", 0.4859, 0.2217, 0.2971], ["Pr", 0.0788, 0.7004, 0.724], ["O", 0.0547, 0.304, 0.9152], ["Pr", 0.7263, 0.3694, 0.2422], ["O", 0.0339, 0.4302, 0.4178], ["O", 0.6577, 0.5855, 0.9396], ["O", 0.2956, 0.5052, 0.4634], ["O", 0.0807, 0.5753, 0.0475], ["O", 0.0147, 0.2889, 0.6122], ["O", 0.6247, 0.3437, 0.9069], ["Pr", 0.8843, 0.5323, 0.5006], ["O", 0.7747, 0.6986, 0.5449], ["O", 0.5362, 0.8998, 0.4589], ["O", 0.1338, 0.1887, 0.4357], ["Pr", 0.2014, 0.1605, 0.8667], ["Pr", 0.9406, 0.2395, 0.4072], ["Al", 0.2588, 0.7471, 0.2377], ["O", 0.0379, 0.1, 0.7947], ["Pr", 0.9882, 0.8882, 0.1863], ["O", 0.8953, 0.0871, 0.525], ["O", 0.35, 0.7134, 0.347], ["Pr", 0.1816, 0.3612, 0.5238]]}, "structure_after_r2scan": {"lattice_angstrom": [[11.415, -0.218, 0.051], [-0.218, 11.275, -0.231], [0.051, -0.231, 12.616]], "sites_fractional": [["O", 0.7919, 0.4348, 0.6527], ["Pr", 0.2011, 0.4781, 0.8873], ["Pr", 0.5859, 0.1009, 0.8116], ["Pr", 0.931, 0.3204, 0.7659], ["O", 0.4168, 0.4556, 0.9269], ["O", 0.7867, 0.1521, 0.747], ["O", 0.8999, 0.0501, 0.0181], ["Pr", 0.4094, 0.0536, 0.5572], ["Al", 0.7579, 0.0912, 0.616], ["Pr", 0.4068, 0.5636, 0.6328], ["O", 0.039, 0.6849, 0.5353], ["O", 0.2729, 0.2372, 0.0344], ["Pr", 0.3852, 0.816, 0.8179], ["Pr", 0.8825, 0.9757, 0.8143], ["O", 0.5783, 0.1992, 0.1962], ["O", 0.2731, 0.7248, 0.6652], ["O", 0.5557, 0.5567, 0.5055], ["O", 0.4812, 0.9602, 0.7093], ["Pr", 0.7148, 0.5984, 0.7361], ["O", 0.114, 0.3542, 0.1855], ["Pr", 0.6978, 0.077, 0.0868], ["Al", 0.3477, 0.2904, 0.681], ["O", 0.7837, 0.3392, 0.4273], ["O", 0.1402, 0.7321, 0.2911], ["O", 0.2745, 0.9761, 0.8895], ["Pr", 0.0774, 0.0874, 0.5984], ["O", 0.27, 0.4184, 0.7128], ["Pr", 0.1949, 0.0467, 0.3248], ["O", 0.5795, 0.6385, 0.2291], ["Pr", 0.9187, 0.6004, 0.9587], ["O", 0.1212, 0.0869, 0.1452], ["O", 0.3651, 0.4304, 0.1719], ["Pr", 0.4482, 0.532, 0.349], ["O", 0.8588, 0.7558, 0.8463], ["O", 0.6973, 0.9748, 0.9077], ["O", 0.5061, 0.0932, 0.995], ["O", 0.2148, 0.9657, 0.4955], ["Pr", 0.6944, 0.7936, 0.9786], ["O", 0.4042, 0.306, 0.5556], ["O", 0.8552, 0.3914, 0.9857], ["O", 0.4227, 0.2507, 0.7957], ["Pr", 0.2979, 0.0161, 0.067], ["Pr", 0.238, 0.755, 0.4755], ["O", 0.2144, 0.6929, 0.887], ["Pr", 0.6066, 0.8115, 0.581], ["O", 0.4617, 0.0801, 0.3764], ["Al", 0.1844, 0.711, 0.0237], ["O", 0.4979, 0.7552, 0.9623], ["O", 0.617, 0.1436, 0.5936], ["Al", 0.5052, 0.3839, 0.8326], ["O", 0.9881, 0.9877, 0.3251], ["O", 0.0162, 0.5348, 0.8008], ["Pr", 0.9959, 0.239, 0.0643], ["O", 0.327, 0.9149, 0.223], ["O", 0.854, 0.5533, 0.2992], ["O", 0.3012, 0.6857, 0.1086], ["O", 0.3314, 0.2071, 0.2429], ["O", 0.0035, 0.8994, 0.6675], ["O", 0.7554, 0.9387, 0.6464], ["Pr", 0.5137, 0.8871, 0.3163], ["O", 0.843, 0.2254, 0.202], ["O", 0.5495, 0.4463, 0.7169], ["O", 0.1439, 0.8505, 0.0662], ["O", 0.5391, 0.7008, 0.7216], ["O", 0.7037, 0.8385, 0.4062], ["Pr", 0.4749, 0.592, 0.0686], ["Pr", 0.4763, 0.2838, 0.052], ["Pr", 0.7548, 0.7229, 0.2569], ["Pr", 0.8943, 0.853, 0.513], ["O", 0.6712, 0.8985, 0.1576], ["Al", 0.2568, 0.3113, 0.1654], ["Pr", 0.6156, 0.3476, 0.5439], ["O", 0.8597, 0.7419, 0.0954], ["Al", 0.708, 0.424, 0.9778], ["O", 0.5364, 0.3403, 0.3602], ["Pr", 0.054, 0.5425, 0.2483], ["O", 0.6274, 0.4312, 0.0954], ["O", 0.2579, 0.1611, 0.6662], ["Al", 0.4743, 0.207, 0.3018], ["Pr", 0.0735, 0.7162, 0.7181], ["O", 0.0829, 0.3148, 0.9064], ["Pr", 0.7156, 0.3722, 0.2557], ["O", 0.0397, 0.4311, 0.3993], ["O", 0.7036, 0.5683, 0.9285], ["O", 0.2956, 0.5486, 0.473], ["O", 0.0927, 0.5831, 0.0481], ["O", 0.0252, 0.311, 0.6106], ["O", 0.6203, 0.3192, 0.9013], ["Pr", 0.8887, 0.5141, 0.5022], ["O", 0.7903, 0.6896, 0.582], ["O", 0.4462, 0.8627, 0.4886], ["O", 0.1271, 0.1929, 0.4327], ["Pr", 0.2126, 0.1572, 0.8502], ["Pr", 0.9317, 0.2041, 0.3776], ["Al", 0.2744, 0.765, 0.2272], ["O", 0.0301, 0.1218, 0.7798], ["Pr", 0.9815, 0.9276, 0.1429], ["O", 0.8765, 0.09, 0.5253], ["O", 0.3733, 0.7224, 0.3225], ["Pr", 0.181, 0.3727, 0.5111]]}, "run_times": ["r²SCAN and HSE06 on the channel's crystal in our DFT code (8 atoms): 8 s on 16 vCPUs (Intel Xeon).", "melt, quench and vibrations of the glass with PET-MAD, 6 runs (100 atoms): 2,205 to 2,374 s each on 4 vCPUs (AMD EPYC).", "r²SCAN relaxation of the glass in our DFT code, 6 runs (100 atoms): 181 to 1,459 s each on 16 vCPUs (AMD EPYC, Intel Xeon).", "levels of the glass in our DFT code, once with HSE06 and twice with dielectric-dependent PBE0, 6 runs (100 atoms): 278 to 537 s each on 16 vCPUs (AMD EPYC, Intel Xeon).", "melt and quench of the insulator on the channel with PET-MAD, 10 runs (270 atoms): 1,106 to 2,101 s each on 16 vCPUs (AMD EPYC).", "r²SCAN relaxation of the stack in our DFT code, 10 runs (366 atoms): 326 to 868 s each on 16 vCPUs (Intel Xeon)."]}